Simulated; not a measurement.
{"formula": "Rh2VGe", "space_group": "Pmmn", "property": "magnetocrystalline anisotropy and orbital moments", "method": {"name": "r²SCAN with spin–orbit coupling, in the projected form, by second variation, summed by tetrahedra", "program": "dft", "known_error": "On 20 ferromagnetic metals in our tests, given their measured structures and orders, it had the measured easy direction for 16 and the anisotropy constant within a factor of two for 10, but another order can reverse its sign. r²SCAN has no unique form for spins that can tilt. On 60 random magnets with small cells, in the DFT code but with smearing, older PAW data and coarser k-meshes, the spin–orbit part in its multicollinear form, which we trust less, differed from the projected form's by a median of 21%, and had the other sign for 6. In the projected form, second variation came within 10% of self-consistent runs for 56 of the 58 of those that had both."}, "notes": ["In the calculated order, spins are opposed in half of the V–V pairs at 3.86 Å and in all at 4.42 Å. The real crystal's pattern can be another.", "The anisotropy is for 0 K, and includes the dipolar energy. We haven't tested the orbital moments against measurements.", "The remaining notes are on the crystal's structure and ground state.", "r²SCAN can give a metal moments that are too large, or that the real one lacks, and can choose the wrong order."], "structure": {"origin_choice": 2, "cell": {"a": 4.424, "b": 5.458, "c": 4.537}, "sites": [["Rh", "4e", 0.25, 0.4997, 0.1905], ["V", "2a", 0.25, 0.25, 0.6766], ["Ge", "2b", 0.25, 0.75, 0.6917]], "relaxed_in": "r²SCAN", "starting_structure": "a calculated one from the Alexandria database"}, "values": {"anisotropy_constant_MJ_per_m3": 0.23, "anisotropy_energy_meV_per_magnetic_atom": 0.077, "easy_axis": "[1 0.69 0]", "hard_axis": "[1 −0.95 0]", "direction_is_clear_of_the_k_point_error": true, "orbital_moments_μB": {"spins along [1 0.69 0]": {"V": 0.007}, "spins along c": {"V": 0.002}}}, "ground_state": {"method": "r²SCAN", "program": "dft", "energy_above_hull_meV_per_atom": 57, "magnetic_order": "antiferromagnetic"}, "notes_on_the_results": {"notes": ["Spin–orbit coupling is added to the collinear state by second variation. In r²SCAN the spin moments within atomic spheres are V ±1.24 μB.", "The easiest direction is [1 0.69 0]. Spins along c cost 0.077 meV per magnetic atom more, and along [1 −0.95 0], the hardest, 0.128. The barrier between the first two is K = 0.226 MJ/m³, to within about 0.017 from the k-points and how they are summed. The order has less symmetry than the crystal, and these directions are for one of its domains.", "In meV per magnetic atom, the energy along c less that along [1 0.69 0] is made of +0.078 from spin–orbit coupling in second variation with smearing, −0.004 from removing the smearing and +0.002 from the dipolar fields between the atoms (without a sample's shape). Half the change in each element's spin–orbit energy is Rh +0.090, V +0.004, Ge −0.017. That splits what two elements cause together equally between them, and would add up to the first part if second order were exact.", "Orbital moments are means over a site's atoms, projected on orthogonalised (Löwdin) atomic orbitals, in second variation, and positive where parallel to the atom's spin.", "The dipolar part is summed over the spin density of the run without spin–orbit coupling. It leaves out each atom's field on itself, taking an atom to be all the points that lie nearest to it. With touching spheres as the atoms, it would be +0.003 meV per magnetic atom, in place of +0.002.", "In its projected form, r²SCAN sees the spin density only along the direction that is being tested, so a tilt of the spins away from that direction has no exchange field.", "The finest k-mesh has 1,728 points. The directions' energies are summed on it by tetrahedra, which have no smearing but converge more slowly with the k-mesh. The density, the spin and orbital moments and the elements' shares have a Gaussian smearing of 0.1 eV. The PAW data and the cutoff, of 495 eV, are the defaults of the DFT code.", "The remaining notes are on the crystal's structure and ground state.", "The crystal lies 57 meV per atom above another structure of this formula, one built by analogy in space group I4/mmm."]}, "run_times": {"this_property": ["r²SCAN single point (16 atoms, 6×6×6 k-mesh, spin-polarised): 52 s on 8 vCPUs (Intel Xeon).", "NumPy and SciPy, dipolar sum over the spin density: 7 s on 8 vCPUs (Intel Xeon).", "r²SCAN single point with force-theorem magnetic anisotropy, continued from the converged state (16 atoms, 6×6×6 k-mesh, 12×12×12 k-mesh for the non-self-consistent bands, spin-polarised): 19 min on 8 vCPUs (Intel Xeon).", "Together these used 2.6 vCPU-hours."]}}